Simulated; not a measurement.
{"formula": "AgAu2O4", "space_group": "I4_1/a", "property": "band gap", "method": {"name": "HSE06, without phonons or spin–orbit coupling", "program": "dft", "known_error": "We have no test on such magnets, and in our tests on 44 magnetic insulators of 3d metals HSE06 missed the measured gap by 0.7 eV on average."}, "notes": ["The least direct gap is taken within one spin.", "HSE06 with spin–orbit coupling isn't set up here for magnets.", "Spin–orbit coupling, which is left out, may change this gap.", "Coordinates of k are in the reciprocal axes of the conventional cell.", "The remaining notes are on the crystal's structure and ground state.", "r²SCAN can choose the wrong magnetic order, or give one to a crystal that really has none."], "values": {"band_gap_eV": 1.34, "gap_type": "between opposite spins", "valence_top_at": "zone-boundary point k = (0.5, 0, 0.5)", "conduction_bottom_at": "Γ", "least_direct_gap_eV": 1.53, "least_direct_gap_at": "Γ", "band_gap_with_spin_orbit_eV": null, "sizes_of_the_largest_moments_within_atomic_spheres_μB": {"Ag": 0.48, "O": 0.12}}, "structure": {"origin_choice": 2, "cell": {"a": 5.854, "c": 10.6}, "sites": [["Ag", "4a", 0, 0.25, 0.125], ["Au", "8d", 0, 0, 0.5], ["O", "16f", 0.1891, 0.0405, 0.344]], "relaxed_in": "r²SCAN", "starting_structure": "a calculated one from the Open Quantum Materials Database"}, "ground_state": {"method": "r²SCAN", "program": "dft", "energy_above_hull_meV_per_atom": 0, "band_gap_eV": 0.32, "band_gap_with_spin_orbit_eV": 0.3, "magnetic_order": "ferromagnetic"}, "notes_on_the_results": {"notes": ["The valence top is in the majority spin, and the conduction bottom in the other."]}, "run_times": {"this_property": ["HSE06 single point with band energies (14 atoms, 4×4×4 k-mesh, bands at 3 k-points, spin-polarised): 63 s on 16 vCPUs (AMD EPYC)."]}}